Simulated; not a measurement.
{"formula": "TaON", "space_group": "P2_1/c", "property": "pair of antisites", "of": {"defect": "N and O on each other's sites", "charge": 0}, "method": {"name": "r²SCAN supercell, relaxed in a fixed cell", "program": "our DFT code", "known_error": "It wasn't checked against measurement; in seven tests a larger cell changed it by up to 0.34 eV, and may change it by more where the two atoms aren't neighbours or leave their sites."}, "notes": ["Two nearby atoms of unlike elements, from among N and O, were exchanged in a supercell of 96 atoms that repeats every 10.4 Å, and all atoms were relaxed in the fixed cell.", "Only the neutral defect was calculated, though in a crystal with a gap a charged one may cost less.", "The values leave out spin–orbit coupling.", "The remaining notes are on the crystal's structure and ground state.", "The gap in r²SCAN is typically 20 to 30% too narrow, by our tests."], "caution": "The crystal's structure or ground state is in some doubt; see the notes after the results.", "structure": {"cell": {"a": 4.971, "b": 5.035, "c": 5.186, "beta": 99.63}, "sites": [["Ta", "4e", 0.2069, 0.0453, 0.2839], ["O", "4e", 0.4378, 0.1742, 0.653], ["N", "4e", 0.0558, 0.744, 0.5211]], "relaxed_in": "r²SCAN", "starting_structure": "a measured one from the Crystallography Open Database"}, "values": {"energy_to_exchange_two_nearby_atoms_eV": 0.71}, "ground_state": {"method": "r²SCAN", "program": "our DFT code", "energy_above_hull_meV_per_atom": 0, "magnetic_order": "none"}, "notes_on_the_results": {"notes": ["The cheapest pair is N–O (2.50 Å), whose exchange takes 0.71 eV.", "The mean distance to the atoms that were nearest to each site goes from 2.10 to 2.15 Å with O on N's site and from 2.08 to 2.02 Å with N on O's site.", "The crystal's gap in r²SCAN is 2.34 eV, and the swap leaves no level deep in it, and no free electrons or holes.", "A learned potential (PET-OMat) gave DFT its first guesses, and found no other low minimum by pushing the atoms around this pair, leaving aside any in which it goes back. Also relaxed: N–O (2.81 Å), 0.03 eV higher; N–O (2.84 Å), 0.07 eV higher. The relaxation kept any symmetry that the pair has, which may be all that stops its atoms from going back.", "The remaining notes are on the crystal's structure and ground state.", "Only estimates put some other structures of this formula higher, so one may still be lower. They rest partly on a stored DFT result in ABINIT's r²SCAN, shifted by a fit to the scale of our DFT code's r²SCAN, and partly on a structure that a learned potential relaxed, and DFT didn't."]}, "run_times": {"this_property": ["The learned potential PET-OMat, relaxations of a supercell with an antisite pair (96 atoms, 3 defect positions): 53 s on 16 vCPUs (Intel Xeon).", "Our DFT code, r²SCAN relaxation in a fixed cell, 4 runs (96 atoms, 6 k-points): from 2.0 min to 3.2 min (both of those: 4 steps) on 16 vCPUs, summing to 9.6 min.", "Our DFT code, r²SCAN single point, 9 runs (96 atoms): from 67 s (20 k-points) to 3.2 min (6 k-points, spin-polarised) on 16 vCPUs, summing to 17 min.", "Our DFT code, r²SCAN single point, 2 runs (12 atoms): 3 s (48 k-points) and 6 s (160 k-points) on 4 vCPUs (AMD EPYC).", "Together these used 7.4 vCPU-hours.", "Its runs, timed or not, include those on the perfect crystal."]}}